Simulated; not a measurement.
{"formula": "LiSnS2", "space_group": "R-3m", "property": "optical response and colour of a metal", "method": {"name": "r²SCAN", "program": "dft", "known_error": "In our tests on 21 metals, its reflectance near 633 nm missed the measured one by 4 percentage points in the median, but by 19 to 28 in copper, TiN and AuAl₂, and in an earlier test by 38 in VN."}, "notes": ["The spectrum is that of independent particles, without local fields or spin–orbit coupling. The free electrons' damping isn't calculated, but taken as 0.1 eV. The transitions between bands are smeared by 0.1 eV, and their lifetimes, which would smooth peaks and dips, are left out.", "A reflectance is a flat surface's at normal incidence, and the colour is that of its mirror reflection in daylight. They and ε are means over polarisations. The film is free-standing and has that mean ε, and the sunlight is AM1.5G. The sphere is far smaller than the wavelength, and a value for a range is a mean over photon energy.", "The lowest plasmon is taken as the first energy at which ε₁ rises through zero with an ε₂ under 2, or under 5 if that zero is sharp. The strongest peak of energy loss can lie far higher.", "The remaining notes are on the crystal's structure and ground state.", "A real form can lie above another if it is made at high pressure or temperature. DFT can also misrank two forms, as r²SCAN puts rutile above anatase, and hcp Co above bcc."], "caution": "The crystal's structure or ground state is in some doubt; see the notes after the results.", "structure": {"cell": {"a": 3.785, "c": 18.804}, "sites": [["Li", "3a", 0, 0, 0], ["Sn", "3b", 0, 0, 0.5], ["S", "6c", 0, 0, 0.2521]], "relaxed_in": "r²SCAN", "starting_structure": "a calculated one from the Materials Project"}, "values": {"unscreened_plasma_energy_of_free_electrons_eV": 3.54, "least_unscreened_plasma_energy_over_polarisations_eV": 3.23, "polarisation_of_plasmon_and_onset": "across c", "lowest_plasmon_eV": 1.24, "interband_onset_eV": 2.2, "width_of_clear_window_above_plasmon_eV": 0.97, "reflectance_percent": {"450 nm": 29, "550 nm": 27, "633 nm": 22, "650 nm": 20}, "permittivity_at_633_nm": {"ε1": 7.5, "ε2": 0.22}, "interband_ε2": {"0.5 eV": 0.0, "0.75 eV": 0.0, "1 eV": 0.0, "1.25 eV": 0.0, "1.5 eV": 0.0, "2 eV": 0.12, "3 eV": 4.2, "5 eV": 12}, "colour_CIELAB": {"L*": 59, "a*": -5, "b*": -5, "C*": 7}, "sunlight_absorbed_by_an_opaque_piece_percent": 66, "daylight_through_a_10_nm_film_percent": 72, "width_of_hyperbolic_range_eV": 0.04, "absorption_of_a_small_sphere_in_water_um2_per_um3": {"400 to 700 nm": 3.5, "700 to 1350 nm": 13}, "mean_interband_ε2_from_800_to_2500_nm": 0.0}, "ground_state": {"method": "r²SCAN", "program": "dft", "energy_above_hull_meV_per_atom": 97, "magnetic_order": "none"}, "notes_on_the_results": {"notes": ["The free electrons' plasma energy is 3.54 eV (3.7 across c and 3.2 along c). The plasmon is given for light polarised across c, where the crystal conducts best. With the transitions between bands, the lowest plasmon lies at 1.24 eV, where that polarisation's ε₁ rises through zero and ε₂, with the free electrons' part, is 0.71. By axis, the lowest plasmons are: 1.24 eV across c and 1.09 eV along c.", "Up to 8 eV, the mean ε₂ of the transitions between bands has local peaks of 16 at 3.4 eV and 14 at 5.6 eV. For light polarised across c, the ε₂ of the transitions between bands first reaches 1 at 2.20 eV. It stays under 1 from the plasmon up to 2.20 eV, which is a clear window of 0.97 eV.", "At 633 nm, depending on the polarisation, it reflects 21% across c and 23% along c, a contrast of 2 points.", "Between 0.5 and 5 eV, a small sphere of it in water absorbs with its most prominent peak at 1.06 eV, where its cross-section for each volume is 69 μm² per μm³ and ε is −3.4 + 1.1i for the polarisation that absorbs most. The sphere's plasmon needs ε₁ near −3.5 and a small ε₂.", "From 5.63 eV to 5.97 eV, ε₁ is negative for one polarisation and positive for another, and that is the widest of several such stretches. But to count as hyperbolic it has to be larger in size than ε₂ in both, and no such range is 0.05 eV wide. Within that stretch it comes nearest at 5.76 eV, where ε is −1.8 + 11i across c and 2.7 + 14i along c.", "The remaining notes are on the crystal's structure and ground state.", "Another structure of this formula, one from Alexandria in space group I-42m, lies 33 meV per atom below the crystal."]}, "run_times": {"this_property": ["r²SCAN single point with independent-particle optics (4 atoms, 864 k-points, 24 empty bands): 2.8 min on 4 vCPUs (AMD EPYC)."]}}